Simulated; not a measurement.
{"formula": "LaRu3Si2", "space_group": "P6/mmm", "property": "electric field gradients and quadrupole couplings", "method": {"name": "r²SCAN", "program": "dft", "known_error": "In our tests on 74 crystals, 83 quadrupole couplings of various elements lay typically 10% from the measured ones, and within 25% four times in five, though small ones can be far off."}, "notes": ["The gradients are for atoms at rest. Vzz is the tensor's principal value of largest size. A coupling is the size of eQVzz/h, for the isotope's tabulated quadrupole moment Q (Stone, IAEA, INDC(NDS)-0833, 2021)."], "caution": "Some of these results are doubtful; see the notes after them.", "structure": {"cell": {"a": 5.936, "c": 3.277}, "sites": [["La", "1a", 0, 0, 0], ["Ru", "3g", 0.5, 0, 0.5], ["Si", "2c", "1/3", "2/3", 0]], "relaxed_in": "r²SCAN", "starting_structure": "a calculated one from the Materials Project"}, "values": {"sites": {"La": {"Vzz_1e21_V_per_m2": 29.4, "asymmetry": 0.0, "Vzz_axis": "along c (towards a neighbouring La)", "isotope": "139La", "quadrupole_coupling_size_MHz": 147, "highest_NQR_line_MHz": 31.4}, "Ru": {"Vzz_1e21_V_per_m2": 7.49, "asymmetry": 0.82, "isotope": "101Ru", "quadrupole_coupling_size_MHz": 83.3, "highest_NQR_line_MHz": 22.7}, "Si": {"Vzz_1e21_V_per_m2": -0.05, "asymmetry": 0.0}}}, "ground_state": {"method": "r²SCAN", "program": "dft", "energy_above_hull_meV_per_atom": 94, "magnetic_order": "none"}, "notes_on_the_results": {"notes": ["At Ru and Si, a coarser mesh of k-points may change the gradient by up to a quarter, or by 0.04 × 10²¹ V/m² where it is small.", "Where the asymmetry is near 1, Vzz's sign and axis say little."]}, "run_times": {"this_property": ["r²SCAN single point with electric field gradients, 2 runs (6 atoms): 15 s (2,299 k-points) and 23 s (4,900 k-points) on 4 vCPUs (AMD EPYC)."]}}